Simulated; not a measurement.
{"formula": "RhB", "space_group": "P6_3/mmc", "property": "Bader charges", "method": {"name": "r²SCAN, with Bader's analysis of the density", "program": "our DFT code", "known_error": "In our tests on over 100 crystals, our DFT code's and VASP's mean charges of an element differed by 0.01 e in the median, and by about 0.3 e at most, in perchlorates, where our DFT code's match a calculation with all the electrons."}, "notes": ["A Bader charge is not an oxidation state: in a salt it's usually smaller, and in an alloy it also counts how the atoms share the space.", "Our own script averages the atoms' charges, and gives any maximum of the density on a bond between two like atoms of a non-metal or metalloid to those atoms.", "Electrons between the atoms, as in an electride, count as an atom's unless the density has a maximum there."], "caution": "The crystal's structure or ground state is in some doubt; see the notes after the results.", "values": {"mean_charges_e": {"Rh": -0.09, "B": 0.09}, "mean_basin_volumes_Å3": {"Rh": 13.6, "B": 6.6}}, "structure": {"cell": {"a": 3.361, "c": 4.129}, "sites": [["Rh", "2c", "1/3", "2/3", 0.25], ["B", "2a", 0, 0, 0]], "relaxed_in": "r²SCAN", "starting_structure": "a calculated one from the Materials Project"}, "ground_state": {"method": "r²SCAN", "program": "our DFT code", "energy_above_hull_meV_per_atom": 0, "magnetic_order": "none"}, "notes_on_the_results": {"notes": ["The remaining notes are on the crystal's structure and ground state.", "Learned potentials relaxed some other structures of this formula and put them higher, and DFT didn't calculate them, so one may still be lower."]}, "run_times": {"this_property": ["Our DFT code, r²SCAN single point with Bader charges (4 atoms, 6,400 k-points): 10 s on 4 vCPUs (AMD EPYC)."]}}